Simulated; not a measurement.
{"formula": "LaOs4Sb12", "space_group": "Im-3", "property": "sound speeds, the Debye temperature, and rough estimates of the thermal conductivity", "method": {"name": "Christoffel's equation for sound, starting from the crystal as relaxed in optB88-vdW", "program": "VASP 6.6.1", "run_in": "optB88-vdW", "by_quantity": ["Debye temperature, longitudinal speed of sound, transverse speed of sound: optB88-vdW, from the elastic constants"], "in_general": "The elastic constants, from strained cells in the ground state's own method, give the speeds and the Debye temperature. Cahill's model gives the conductivity of a glass, and Slack's formula a rough one for the crystal, with no scattering calculated and the anharmonicity guessed from Poisson's ratio. In our test on 51 measured crystals, with r²SCAN's elastic constants, Slack's was typically off by a factor of 2.6, either way. The ground state's own program gives the stresses. Our own scripts fit the elastic constants to them, and apply the published formulas."}, "values": {"longitudinal_sound_speed_of_a_polycrystal_in_km/s": 4.26, "shear_sound_speed_of_a_polycrystal_in_km/s": 2.38, "Debye_mean_of_the_sound_speeds_in_km/s": 2.63, "highest_sound_speed_in_any_direction_in_km/s": 4.62, "lowest_sound_speed_in_any_direction_in_km/s": 2.11, "acoustic_impedance_of_a_polycrystal_in_MRayl": 39.6, "Debye_temperature_from_the_elastic_constants_in_K": 268, "least_lattice_thermal_conductivity_at_300_K_by_Cahill's_model_in_W/(m_K)": 0.56, "lattice_thermal_conductivity_at_300_K_by_Slack's_formula_in_W/(m_K)": null}, "structure": {"cell": {"a": 9.443}, "sites": [["La", "2a", 0, 0, 0], ["Os", "8c", 0.25, 0.25, 0.25], ["Sb", "24g", 0, 0.1569, 0.3394]], "relaxed_in": "optB88-vdW", "starting_structure": "a calculated one from the Materials Project"}, "notes_on_the_results": {"notes": ["Sound, from the elastic constants by VASP's optB88-vdW: in a polycrystal 4.26 km/s lengthwise and 2.38 in shear, from a bulk modulus of 98.4 GPa, a shear modulus of 52.7 GPa and a density of 9.31 g/cm³. Its acoustic impedance is 39.6 MRayl.", "The three waves' speeds in km/s are 4.62, 2.11 and 2.11 along a. Over all directions they range from 2.11 to 4.62.", "Debye temperature: 268 K, from a mean speed of 2.63 km/s, which is over the single crystal's directions and weights the slowest waves most.", "Cahill's model gives 0.56 W/(m K) at 300 K for the conductivity that its lattice would have as a glass, which is roughly the least that it could have.", "In optB88-vdW it is a metal, whose electrons carry and scatter heat, so Slack's estimate is left out."]}, "run_times": {"this_calculation": ["The learned potential PET-OMat, finite-difference Hessian to precondition DFT's relaxation, 2 runs (17 atoms): 12 to 13 s each on 4 vCPUs (AMD EPYC).", "VASP, optB88-vdW relaxation in a fixed cell for the elastic constants, 2 runs (17 atoms, 7×7×7 k-mesh): 36 min (3 steps) and 55 min (5 steps) on 32 vCPUs (Intel Xeon).", "Together these used 48 vCPU-hours."]}}